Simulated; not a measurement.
{"formula": "Fe2Ti3Sb(PO4)6", "space_group": "P1", "property": "effective masses", "method": {"name": "r²SCAN+U without spin–orbit coupling or phonons, as the bare bands' conductivity masses, averaged over each edge's carriers at 300 K", "program": "The DFT code and BoltzTraP2 26.3.1"}, "notes": ["A carrier's mass is the harmonic mean over directions.", "The distance to the next band is the least at one k-point, among the states within 0.1 eV of the edge.", "A density-of-states mass is that of one band with both spins which would hold as many carriers.", "The moments are held in their order, which a real crystal may have lost at 300 K. Another order, even of nearly the same energy, can halve or double a heavy mass.", "Values are capped at 50 mₑ. A heavier mass is only rough, and the interpolation's noise can make it far too light.", "These masses can depend strongly on the U, and with the same U two codes differed by a quarter in one of our tests. Real carriers in such a crystal may hop as small polarons, which are left out.", "Coordinates of k are in the reciprocal axes of the conventional cell.", "The remaining notes are on the crystal's structure and ground state.", "In our tests on oxides, the gap in r²SCAN with a U missed measured ones by 0.5 eV on average, and was about as often too wide as too narrow.", "r²SCAN+U can choose the wrong magnetic order, or give one to a crystal that really has none.", "With a U, an order of the d orbitals can distort a crystal far more than it really does."], "caution": "Some of these results are doubtful; see the notes after them.", "values": {"electron_mass_mₑ": "over 50", "electron_masses_by_direction_mₑ": {"at 3° from [111]": "over 50", "at 16° from [01−1]": "over 50", "at 14° from [1−10]": "over 50"}, "electron_density_of_states_mass_mₑ": 24, "effective_density_of_conduction_states_at_300_K_per_cm3": 2.9e+21, "conduction_bottom_at": "zone-boundary point k = (0.5, 0, 0.5)", "distance_to_the_next_conduction_band_of_its_spin_eV": 0.08, "distance_to_the_conduction_bottom_of_the_other_spin_eV": 0.01, "hole_mass_mₑ": "over 50", "hole_masses_by_direction_mₑ": {"at 6° from [111]": "over 50", "at 18° from [10−1]": "over 50", "at 13° from [1−10]": "over 50"}, "hole_density_of_states_mass_mₑ": 14, "effective_density_of_valence_states_at_300_K_per_cm3": 1.3e+21, "valence_top_at": "zone-boundary point k = (0.5, 0.5, 0.5)", "distance_to_the_next_valence_band_of_its_spin_eV": 0.93, "distance_to_the_valence_top_of_the_other_spin_eV": 0.81}, "structure": {"cell": {"a": 8.404, "b": 8.476, "c": 8.479, "alpha": 61.98, "beta": 62.28, "gamma": 62.31}, "sites": [["Fe", "1a", 0, 0, 0], ["Fe", "1a", 0.497, 0.5015, 0.4952], ["Ti", "1a", 0.3453, 0.344, 0.3447], ["Ti", "1a", 0.6479, 0.6482, 0.6517], ["Ti", "1a", 0.855, 0.8592, 0.8555], ["Sb", "1a", 0.1482, 0.151, 0.1557], ["P", "1a", 0.0551, 0.7431, 0.4581], ["P", "1a", 0.2468, 0.5566, 0.9307], ["P", "1a", 0.4521, 0.053, 0.7459], ["P", "1a", 0.5566, 0.9298, 0.2494], ["P", "1a", 0.7439, 0.4536, 0.0544], ["P", "1a", 0.9262, 0.2514, 0.5541], ["O", "1a", 0.0304, 0.8044, 0.6116], ["O", "1a", 0.0542, 0.9038, 0.2666], ["O", "1a", 0.0924, 0.7459, 0.9411], ["O", "1a", 0.1008, 0.3199, 0.4685], ["O", "1a", 0.1817, 0.4228, 0.9234], ["O", "1a", 0.2451, 0.5808, 0.4288], ["O", "1a", 0.2592, 0.0551, 0.9058], ["O", "1a", 0.3138, 0.4742, 0.105], ["O", "1a", 0.4102, 0.5909, 0.7451], ["O", "1a", 0.4228, 0.2385, 0.5805], ["O", "1a", 0.4256, 0.9138, 0.1871], ["O", "1a", 0.4688, 0.1056, 0.3141], ["O", "1a", 0.5123, 0.885, 0.683], ["O", "1a", 0.5798, 0.4237, 0.2423], ["O", "1a", 0.5926, 0.747, 0.4142], ["O", "1a", 0.6076, 0.032, 0.8047], ["O", "1a", 0.6789, 0.5045, 0.8899], ["O", "1a", 0.7386, 0.4135, 0.5876], ["O", "1a", 0.7458, 0.9455, 0.0941], ["O", "1a", 0.8008, 0.6117, 0.0276], ["O", "1a", 0.8906, 0.6726, 0.518], ["O", "1a", 0.9047, 0.2612, 0.0612], ["O", "1a", 0.9152, 0.1882, 0.4213], ["O", "1a", 0.9416, 0.0962, 0.742]], "relaxed_in": "r²SCAN+U (U = 2.5 eV on Fe and 1.4 eV on Ti)", "starting_structure": "a calculated one from the Materials Project"}, "ground_state": {"method": "r²SCAN+U", "program": "dft", "energy_above_hull_meV_per_atom": 53, "magnetic_order": "ferromagnetic", "kind_of_order_is_decided_in_this_method": false}, "notes_on_the_results": {"notes": ["Electrons, whose edge lies at the zone-boundary point k = (0.5, 0, 0.5): 580 mₑ at 3° from [111], 1100 at 16° from [01−1] and 1300 at 14° from [1−10], with a harmonic mean of 880. Their density-of-states mass, that of one band with both spins which would hold as many carriers as all their valleys do, is 24.0 mₑ. At the edge's own wavevector, the next band of its spin lies 0.12 eV higher. Among the states within 0.1 eV of the edge, that vertical distance falls to about 0.08 eV. The other spin's edge lies about 0.01 eV higher.", "Holes, whose edge lies at the zone-boundary point k = (0.5, 0.5, 0.5): 100 mₑ at 6° from [111], 340 at 18° from [10−1] and 390 at 13° from [1−10], with a harmonic mean of 200. Their density-of-states mass, that of one band with both spins which would hold as many carriers as all their valleys do, is 14.0 mₑ. At the edge's own wavevector, the next band of its spin lies 0.94 eV lower. Among the states within 0.1 eV of the edge, that vertical distance falls to about 0.93 eV. The other spin's edge lies about 0.81 eV lower.", "The gap of these bands, 0.99 eV, is well under HSE06's, 1.86, but HSE06 can overstate the gaps of such compounds, so either may be the nearer.", "The remaining notes are on the crystal's structure and ground state.", "The crystal's relaxation began in space group R3 with 36 atoms in the primitive cell, and didn't keep that symmetry.", "The magnetic order is undecided, since the lowest states are too close to rank with confidence."], "on_the_method": {"known_error": "We have no test on magnets or on bands as narrow as its electrons' and holes', whose masses depend strongly on the functional and the U, and whose real carriers often hop as small polarons."}}, "run_times": {"this_property": ["r²SCAN+U single point with band energies, 4 runs (36 atoms, 144 k-points, spin-polarised): from 2.3 min (bands at 63 k-points) to 7.0 min (bands at 320 k-points) on 16 vCPUs (AMD EPYC), summing to 17 min.", "BoltzTraP2, band interpolation and Boltzmann transport (36 atoms, 9 bands, 63 irreducible k-points): 5 s on 4 vCPUs (AMD EPYC).", "Together these used 4.6 vCPU-hours."]}}